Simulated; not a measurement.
{"formula": "Sr2MgAs2", "space_group": "Ibam", "property": "electric field gradients and quadrupole couplings", "method": {"name": "r²SCAN+rVV10", "program": "dft", "known_error": "In our tests on 74 crystals, 83 quadrupole couplings of various elements lay typically 10% from the measured ones, and within 25% four times in five, though small ones can be far off."}, "notes": ["The gradients are for atoms at rest. Vzz is the tensor's principal value of largest size. A coupling is the size of eQVzz/h, for the isotope's tabulated quadrupole moment Q (Stone, IAEA, INDC(NDS)-0833, 2021).", "The remaining notes are on the crystal's structure and ground state.", "The gap in r²SCAN+rVV10 is typically 20 to 30% too narrow, by our tests."], "caution": "Some of these results are doubtful; see the notes after them.", "structure": {"cell": {"a": 6.97, "b": 12.662, "c": 6.384}, "sites": [["Sr", "8j", 0.1719, 0.3568, 0], ["Mg", "4a", 0, 0, 0.25], ["As", "8j", 0.2238, 0.1126, 0]], "relaxed_in": "r²SCAN+rVV10", "starting_structure": "a calculated one from the Alexandria database"}, "values": {"sites": {"Sr": {"Vzz_1e21_V_per_m2": -4.07, "asymmetry": 0.53, "isotope": "87Sr", "quadrupole_coupling_size_MHz": 30.0, "highest_NQR_line_MHz": 4.89}, "Mg": {"Vzz_1e21_V_per_m2": 0.49, "asymmetry": 0.2, "isotope": "25Mg", "quadrupole_coupling_size_MHz": 2.35, "highest_NQR_line_MHz": 0.701}, "As": {"Vzz_1e21_V_per_m2": 3.41, "asymmetry": 0.82, "Vzz_axis": "at 42° to its shortest bond (to Mg)", "isotope": "75As", "quadrupole_coupling_size_MHz": 25.7, "highest_NQR_line_MHz": 14.2}}}, "ground_state": {"method": "r²SCAN+rVV10", "program": "dft", "energy_above_hull_meV_per_atom": 26, "magnetic_order": "none"}, "notes_on_the_results": {"notes": ["By Löwdin's projections, As's p orbital along the axis of Vzz holds 1.45 electrons, and the two across it 1.47 each on average. These counts move charge from anions to cations, so they compare only between sites with like neighbours, and to about 0.03 electron. In our tests an imbalance of under 0.2 electron followed the gradient poorly.", "Where the asymmetry is near 1, Vzz's sign and axis say little.", "The remaining notes are on the crystal's structure and ground state.", "The crystal lies 26 meV per atom above another structure of this formula, one from OQMD in space group Cmc2_1."]}, "run_times": {"this_property": ["r²SCAN+rVV10 single point with electric field gradients (10 atoms, 147 k-points): 23 s on 4 vCPUs (AMD EPYC).", "r²SCAN+rVV10 single point (10 atoms, 147 k-points): 29 s on 4 vCPUs (AMD EPYC).", "Together these used 3.5 vCPU-minutes."]}}